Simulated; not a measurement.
{"material": "amorphous SiO₂/largely crystalline HfO₂ with an oxide layer of 50% In and 50% Sr", "family": "dipole layers between amorphous silica and largely crystalline hafnia", "design": {"dopant": "Sr", "codopant": "In", "share": 50}, "added_cations_1e14_per_cm2": {"In": 3.63, "Sr": 3.63}, "method": "Learned potentials made this structure. NEP89 quenched the two films, and PET-MAD relaxed them, and then, with every mass set to 25 u, melted the middle of the stack at 5000 K, held it at 3200 K for 4.5 ps, cooled it to 1400 K in 9 ps and then to 100 K, and relaxed it. r²SCAN at 500 eV (PAW, Γ point, dipole correction) then relaxed it for up to 12 steps, towards 0.12 eV/Å. Atoms tagged 0 stayed where the potentials put them, and those tagged 2 moved as one body. The undoped stacks' and crystalline oxides' values were calculated beforehand in the DFT code, with the same PAW files. A threshold shift is the vacuum step of a blank, which is the same stack with a layer of HfO₂, less this stack's.", "check_against_measurements": "This method missed its check: for six elements, differences between mean shifts were 0.32 V off, where 0.25 was allowed and predicting no change gives 0.44. That supports a large change's direction, and not its size. The other quantities are unchecked. No measured shift was compared for In. Measured with Sr alone, in other stacks: the most negative of five caps of unknown dose (Kirsch et al., Applied Physics Letters, 2008), whose shifts were 0.25 to 0.6 V in size (Sivasubramani et al., VLSI Symposium 2007).", "limits": "There is no silicon channel, gate metal or fixed charge, and the layer was put at the interface by hand. The potentials have no explicit long-range electrostatics. PET-MAD's energies favour large dipoles more than r²SCAN's do, so it probably exaggerates differences between layers. The slab's free faces can set its gap. The melt's height is fixed by an assumed volume for each oxide, which the added thickness mostly repeats.", "note": "This is one small glass. Its step scatters from glass to glass by 0.6 to 1.2 V, depending on the layer, so only the mean of many is a prediction. A state's shares are as the DFT code divides it among the atoms, and another division would give other shares.", "zero_of_the_shifts": "The blank only adds HfO₂ to HfO₂, which should shift nothing, yet its vacuum step lies 0.26 ± 0.05 V from that of the stack with no layer, for an unknown cause. So the zero of these shifts is unsure by about that much, and those from the blank were mostly more negative than the measured ones.", "threshold_shift_of_all_cells_V": {"mean": -0.814, "standard_error": 0.07, "cells": 127, "mean_from_the_stack_with_no_layer": -0.549}, "r2SCAN": {"vacuum_step_hafnia_less_silica_eV": 1.48, "slab_gap_eV": 2.632, "highest_filled_state_shares": {"O": 0.95, "Si": 0.0, "Hf": 0.04, "In": 0.0, "Sr": 0.0}, "lowest_empty_state_shares": {"O": 0.66, "Si": 0.2, "Hf": 0.0, "In": 0.08, "Sr": 0.05}, "threshold_shift_V": -2.973, "largest_force_left_eV_per_angstrom": 0.109, "dopants": {"In": {"effective_coordination_number": 5.13, "oxygen_bond_angstrom": 2.155, "share_of_its_oxygens_on_Si": 0.25, "share_of_its_oxygens_on_Hf": 0.85}, "Sr": {"effective_coordination_number": 4.93, "oxygen_bond_angstrom": 2.527, "share_of_its_oxygens_on_Si": 0.61, "share_of_its_oxygens_on_Hf": 0.39}}, "Si_O_Si_bridges": 43, "oxygens_on_one_Si": 9, "O_O_bonds": 0}, "HSE06_on_that_structure": {"vacuum_step_hafnia_less_silica_eV": 1.483, "slab_gap_eV": 3.574}, "structure_from_the_learned_potentials": {"cell_angstrom": [10.5, 10.5, 29.0], "elements": "O Si Si O O Si Si O O Si O O Si O O O O O Si O O O O O O O O O Si O O Si O O O Si Si O O O Si O O O Si O O Si O O Si Si Si O Si O O O O Si O O Si Si Si O Si Si O O O O Hf Hf O Hf Hf O O O Hf Hf O O O O O O O O O O Hf O O O Hf Hf Hf O O O O O O Hf O Hf O O O O O O O O O Hf Hf Hf O O O Hf O O O Hf O O Hf Hf Hf O O Hf O O Hf O O Hf O Hf In O O Sr O O Sr In In Sr O O O O O Sr In O", "tags": "100010111110100100110000101010101110111100001000010111000110101000100110121112112212122212122221121221112221121211222221211111121211212222111122111111111111111111", "positions_angstrom": [[10.318, 0.031, 10.134], [2.773, 7.508, 6.196], [5.548, 6.995, 7.001], [3.584, 1.217, 7.942], [3.865, 10.378, 10.401], [3.217, 6.475, 8.707], [10.124, 5.0, 10.771], [3.601, 0.32, 13.123], [5.957, 0.313, 11.97], [6.352, 8.035, 12.879], [7.619, 2.574, 9.407], [2.497, 7.604, 7.796], [4.426, 10.227, 11.944], [8.548, 8.969, 6.039], [0.393, 4.509, 6.775], [2.193, 8.059, 12.252], [6.854, 7.806, 7.512], [10.115, 5.268, 9.138], [3.679, 1.316, 9.579], [6.455, 6.471, 12.595], [9.142, 8.653, 8.609], [6.147, 5.694, 6.239], [2.276, 0.732, 5.809], [8.913, 0.657, 7.576], [0.378, 3.587, 10.908], [10.33, 0.14, 5.431], [0.01, 9.559, 12.799], [8.212, 4.478, 7.482], [1.593, 7.312, 10.957], [4.796, 1.503, 5.659], [0.761, 1.445, 12.229], [2.027, 4.667, 6.729], [2.954, 6.7, 10.256], [0.605, 6.139, 11.417], [5.023, 2.129, 9.932], [0.05, 9.358, 9.029], [6.094, 3.254, 9.552], [4.723, 8.486, 12.421], [7.279, 8.701, 11.64], [3.402, 5.991, 13.36], [6.69, 4.342, 6.94], [7.545, 0.778, 5.315], [4.416, 7.71, 6.044], [2.776, 3.269, 6.319], [7.366, 10.335, 11.33], [5.593, 3.934, 8.082], [2.401, 5.958, 5.761], [9.656, 5.201, 7.591], [9.346, 6.672, 6.98], [8.599, 0.648, 11.951], [8.824, 0.057, 6.044], [1.555, 2.681, 11.506], [3.308, 7.62, 13.338], [0.879, 8.246, 9.866], [1.202, 10.078, 6.136], [2.55, 5.073, 8.217], [4.798, 6.534, 8.361], [8.668, 5.132, 11.379], [2.433, 2.096, 10.259], [6.364, 1.635, 6.072], [6.117, 4.349, 10.729], [6.475, 1.238, 7.654], [10.204, 0.22, 11.799], [3.366, 1.736, 6.426], [7.773, 1.135, 8.638], [0.888, 9.844, 7.727], [3.311, 4.362, 13.7], [8.456, 7.984, 7.304], [6.737, 3.186, 5.827], [2.449, 3.564, 12.548], [7.431, 10.472, 9.715], [1.851, 8.677, 5.543], [4.605, 3.257, 19.58], [4.627, 2.236, 23.259], [9.719, 2.384, 15.756], [8.16, 3.24, 19.561], [1.132, 8.564, 19.49], [2.876, 1.088, 23.683], [3.228, 8.414, 14.682], [9.915, 9.855, 20.005], [2.874, 10.154, 22.156], [6.38, 10.152, 22.154], [6.408, 2.084, 19.92], [4.627, 3.489, 21.677], [8.004, 1.87, 17.928], [6.379, 8.779, 23.624], [9.877, 8.778, 23.635], [8.138, 8.741, 21.672], [4.74, 9.864, 17.922], [2.875, 6.34, 23.684], [6.351, 9.891, 20.047], [4.627, 0.765, 21.868], [9.874, 4.898, 22.16], [8.126, 6.017, 21.864], [6.378, 1.087, 23.682], [4.804, 1.919, 18.024], [8.156, 8.454, 19.478], [4.626, 7.487, 23.256], [2.829, 5.934, 18.472], [1.119, 8.741, 21.672], [8.129, 3.491, 21.675], [2.886, 7.395, 19.89], [9.863, 7.384, 19.633], [8.064, 9.852, 18.014], [1.126, 0.768, 21.867], [2.874, 4.9, 22.162], [4.626, 6.014, 21.869], [1.094, 3.196, 19.582], [9.865, 2.137, 19.788], [6.378, 3.529, 23.63], [3.951, 4.227, 17.824], [8.129, 0.768, 21.864], [4.516, 6.946, 17.967], [6.408, 7.43, 19.657], [1.126, 3.49, 21.68], [2.873, 8.78, 23.624], [6.377, 6.339, 23.683], [8.129, 2.235, 23.258], [6.377, 4.901, 22.159], [4.578, 3.043, 16.221], [4.628, 8.739, 21.672], [3.277, 1.272, 16.136], [2.906, 9.913, 19.901], [6.422, 0.645, 18.488], [6.181, 4.428, 16.56], [1.186, 9.912, 17.901], [1.124, 1.98, 17.821], [8.128, 7.487, 23.255], [1.181, 4.554, 18.075], [9.872, 3.527, 23.634], [7.857, 3.133, 16.138], [2.83, 0.728, 18.136], [1.123, 7.488, 23.257], [2.899, 4.656, 20.082], [9.874, 6.335, 23.684], [9.877, 10.149, 22.158], [9.877, 1.084, 23.685], [1.124, 6.015, 21.868], [4.63, 8.475, 19.492], [6.311, 4.594, 19.856], [2.858, 2.094, 19.7], [9.928, 5.882, 18.173], [2.877, 3.53, 23.635], [1.126, 2.234, 23.262], [9.87, 0.65, 18.245], [6.245, 1.875, 15.808], [9.874, 4.676, 19.992], [1.609, 10.447, 14.391], [1.214, 7.081, 18.004], [7.852, 4.207, 14.372], [8.316, 6.558, 15.154], [6.368, 5.869, 18.136], [0.747, 3.669, 16.162], [7.175, 6.545, 10.242], [8.455, 4.321, 17.856], [10.165, 5.499, 16.127], [4.829, 3.798, 13.869], [2.689, 4.01, 15.186], [8.167, 6.976, 17.693], [5.018, 10.064, 15.376], [6.659, 4.364, 12.784], [6.691, 8.496, 14.338]]}, "structure_after_r2SCAN": {"cell_angstrom": [10.5, 10.5, 29.0], "elements": "O Si Si O O Si Si O O Si O O Si O O O O O Si O O O O O O O O O Si O O Si O O O Si Si O O O Si O O O Si O O Si O O Si Si Si O Si O O O O Si O O Si Si Si O Si Si O O O O Hf Hf O Hf Hf O O O Hf Hf O O O O O O O O O O Hf O O O Hf Hf Hf O O O O O O Hf O Hf O O O O O O O O O Hf Hf Hf O O O Hf O O O Hf O O Hf Hf Hf O O Hf O O Hf O O Hf O Hf In O O Sr O O Sr In In Sr O O O O O Sr In O", "tags": "100010111110100100110000101010101110111100001000010111000110101000100110121112112212122212122221121221112221121211222221211111121211212222111122111111111111111111", "positions_angstrom": [[10.336, 0.003, 10.153], [2.773, 7.508, 6.196], [5.548, 6.995, 7.001], [3.584, 1.217, 7.942], [3.904, 10.382, 10.294], [3.217, 6.475, 8.707], [10.126, 5.021, 10.764], [3.55, 0.358, 12.966], [5.97, 0.329, 11.93], [6.356, 8.059, 12.734], [7.62, 2.574, 9.39], [2.497, 7.604, 7.796], [4.427, 10.254, 11.849], [8.548, 8.969, 6.039], [0.393, 4.509, 6.775], [2.182, 8.148, 12.183], [6.854, 7.806, 7.512], [10.115, 5.268, 9.138], [3.674, 1.339, 9.562], [6.387, 6.52, 12.38], [9.142, 8.653, 8.609], [6.147, 5.694, 6.239], [2.276, 0.732, 5.809], [8.913, 0.657, 7.576], [0.315, 3.579, 10.892], [10.33, 0.14, 5.431], [-0.008, 9.58, 12.86], [8.212, 4.478, 7.482], [1.594, 7.324, 10.943], [4.796, 1.503, 5.659], [0.788, 1.459, 12.183], [2.027, 4.667, 6.729], [2.953, 6.702, 10.247], [0.625, 6.138, 11.416], [4.999, 2.175, 9.938], [0.05, 9.358, 9.029], [6.096, 3.265, 9.539], [4.738, 8.546, 12.278], [7.31, 8.718, 11.518], [3.494, 6.091, 13.084], [6.69, 4.342, 6.94], [7.545, 0.778, 5.315], [4.416, 7.71, 6.044], [2.776, 3.269, 6.319], [7.387, 10.354, 11.308], [5.593, 3.934, 8.082], [2.401, 5.958, 5.761], [9.656, 5.201, 7.591], [9.346, 6.672, 6.98], [8.617, 0.67, 11.926], [8.824, 0.057, 6.044], [1.546, 2.69, 11.429], [3.354, 7.706, 13.215], [0.86, 8.202, 9.818], [1.202, 10.078, 6.136], [2.55, 5.073, 8.217], [4.798, 6.534, 8.361], [8.657, 5.238, 11.295], [2.375, 2.084, 10.156], [6.364, 1.635, 6.072], [6.162, 4.414, 10.628], [6.475, 1.238, 7.654], [10.228, 0.229, 11.834], [3.366, 1.736, 6.426], [7.773, 1.135, 8.638], [0.888, 9.844, 7.727], [3.443, 4.467, 13.389], [8.456, 7.984, 7.304], [6.737, 3.186, 5.827], [2.525, 3.645, 12.302], [7.437, 10.476, 9.69], [1.851, 8.677, 5.543], [4.918, 3.601, 19.076], [4.943, 2.579, 22.718], [9.999, 2.468, 15.354], [8.465, 3.559, 19.059], [1.436, 8.873, 18.938], [3.192, 1.431, 23.142], [3.352, 8.472, 14.567], [10.248, 10.182, 19.432], [3.189, 10.497, 21.615], [6.695, 10.495, 21.613], [6.709, 2.402, 19.417], [4.942, 3.832, 21.137], [8.287, 2.162, 17.473], [6.694, 9.122, 23.083], [10.192, 9.122, 23.095], [8.453, 9.084, 21.132], [5.035, 10.157, 17.457], [3.19, 6.684, 23.144], [6.677, 10.18, 19.52], [4.942, 1.108, 21.328], [10.19, 5.242, 21.619], [8.442, 6.36, 21.324], [6.693, 1.43, 23.142], [5.075, 2.197, 17.566], [8.467, 8.772, 18.946], [4.942, 7.83, 22.715], [3.137, 6.246, 17.911], [1.434, 9.084, 21.132], [8.444, 3.834, 21.135], [3.191, 7.712, 19.322], [10.173, 7.7, 19.09], [8.354, 10.157, 17.47], [1.441, 1.111, 21.326], [3.189, 5.243, 21.622], [4.941, 6.357, 21.329], [1.402, 3.514, 19.096], [10.174, 2.459, 19.262], [6.694, 3.872, 23.09], [4.252, 4.526, 17.304], [8.444, 1.111, 21.323], [4.846, 7.234, 17.427], [6.744, 7.726, 19.084], [1.441, 3.833, 21.139], [3.188, 9.123, 23.083], [6.692, 6.682, 23.142], [8.444, 2.578, 22.717], [6.692, 5.244, 21.619], [4.835, 3.262, 15.778], [4.943, 9.082, 21.132], [3.562, 1.48, 15.696], [3.178, 10.224, 19.37], [6.714, 0.952, 18.004], [6.467, 4.61, 16.058], [1.51, 10.198, 17.278], [1.444, 2.27, 17.344], [8.444, 7.83, 22.715], [1.488, 4.854, 17.581], [10.188, 3.87, 23.093], [8.134, 3.323, 15.699], [3.154, 1.033, 17.716], [1.439, 7.831, 22.716], [3.226, 5.0, 19.542], [10.189, 6.678, 23.144], [10.192, 10.492, 21.617], [10.192, 1.427, 23.144], [1.44, 6.358, 21.328], [4.96, 8.745, 18.98], [6.63, 4.922, 19.294], [3.165, 2.429, 19.227], [10.251, 6.181, 17.661], [3.192, 3.873, 23.094], [1.441, 2.577, 22.721], [10.168, 0.975, 17.694], [6.524, 2.071, 15.341], [10.175, 5.006, 19.456], [1.686, 10.502, 14.55], [1.511, 7.395, 17.444], [8.275, 4.445, 13.989], [8.819, 6.867, 14.622], [6.694, 6.163, 17.543], [0.97, 3.846, 15.761], [7.156, 6.593, 10.114], [8.793, 4.592, 17.309], [10.55, 5.737, 15.601], [4.964, 3.896, 13.511], [2.899, 4.147, 14.876], [8.512, 7.26, 17.112], [5.243, 10.28, 15.032], [6.825, 4.471, 12.644], [6.783, 8.53, 14.152]]}, "run_times": ["melt and quench of 2 cells with the learned potential PET-MAD, 64 runs (162 atoms): 3,182 to 5,678 s each on 4 vCPUs (AMD EPYC, Intel Xeon).", "r²SCAN relaxation, 128 runs (162 atoms): 132 to 921 s each on 16 vCPUs (AMD EPYC, Intel Xeon).", "HSE06 single point, 4 runs (162 atoms): 503 to 770 s each on 16 vCPUs (AMD EPYC)."]}